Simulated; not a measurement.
{"formula": "Co2PdPtSi2", "space_group": "P4mm", "property": "band gap", "method": {"name": "HSE06, without phonons or spin–orbit coupling", "program": "dft", "known_error": "In our tests HSE06 closed several narrow gaps, of up to 0.3 eV, and an optical one of 0.75 eV. A zero can also be false where the real crystal has a lower symmetry."}, "notes": ["The remaining notes are on the crystal's structure and ground state.", "r²SCAN puts the magnetic metals Cr, Fe and Co too low in energy beside many of their compounds, so one that has been made can seem unstable, most of all where that element is among its competing phases."], "caution": "Some of these results are doubtful; see the notes after them.", "structure": {"cell": {"a": 3.552, "c": 5.963}, "sites": [["Co", "2c", 0.5, 0, 0], ["Pd", "1a", 0, 0, 0.3694], ["Pt", "1b", 0.5, 0.5, 0.6348], ["Si", "1a", 0, 0, 0.7665], ["Si", "1b", 0.5, 0.5, 0.2343]], "relaxed_in": "r²SCAN", "starting_structure": "a calculated one from the Open Quantum Materials Database"}, "values": {"band_gap_eV": 0.0}, "ground_state": {"method": "r²SCAN", "program": "dft", "energy_above_hull_meV_per_atom": 74, "band_gap_eV": 0.0, "band_gap_with_spin_orbit_eV": 0.0, "magnetic_order": "ferromagnetic", "kind_of_order_is_decided_in_this_method": false}, "notes_on_the_results": {"notes": ["Neither spin has a gap at the Fermi level in HSE06.", "The moments change markedly in HSE06: one on Co is 1.33 μB, against 0.27 μB in r²SCAN.", "In a metal a hybrid usually overstates the moments of d electrons, so the larger moment needn't be the right one.", "The remaining notes are on the crystal's structure and ground state.", "The magnetic order is undecided, since the lowest states are too close to rank with confidence. DFT often gives a metal weak moments that the real one lacks, so this one's may not be real."]}, "run_times": {"this_property": ["HSE06 single point with band energies (6 atoms, 216 k-points, bands at 8 k-points, spin-polarised): 48 s on 16 vCPUs (AMD EPYC)."]}}